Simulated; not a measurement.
{"formula": "Cd(IO3)F", "space_group": "P2_12_12_1", "property": "electric field gradients and quadrupole couplings", "method": {"name": "r²SCAN", "program": "dft", "known_error": "In our tests on 74 crystals, 83 quadrupole couplings of various elements lay typically 10% from the measured ones, and within 25% four times in five, though small ones can be far off."}, "notes": ["The gradients are for atoms at rest. Vzz is the tensor's principal value of largest size. A coupling is the size of eQVzz/h, for the isotope's tabulated quadrupole moment Q (Stone, IAEA, INDC(NDS)-0833, 2021). A site's number counts its element's sites in the structure's order.", "Spin–orbit coupling is left out, which can move the gradients at and beside I. In our tests it moved some heavy elements' by next to nothing, and Bi's in Bi₂Se₃ by over half.", "The remaining notes are on the crystal's structure and ground state.", "The gap in r²SCAN is typically 20 to 30% too narrow, by our tests.", "With spin–orbit coupling a gap in r²SCAN is usually too narrow, so it needn't be nearer the real one than the gap without."], "structure": {"cell": {"a": 5.531, "b": 5.829, "c": 10.971}, "sites": [["Cd", "4a", 0.0476, 0.1795, 0.3539], ["I", "4a", 0.0249, 0.9031, 0.6151], ["O", "4a", 0.1217, 0.6589, 0.9486], ["O", "4a", 0.1823, 0.8509, 0.4725], ["O", "4a", 0.2312, 0.9541, 0.2006], ["F", "4a", 0.2587, 0.5661, 0.713]], "relaxed_in": "r²SCAN", "starting_structure": "a calculated one from the Open Quantum Materials Database"}, "values": {"sites": {"Cd": {"Vzz_1e21_V_per_m2": -2.37, "asymmetry": 0.22}, "I": {"Vzz_1e21_V_per_m2": -56.3, "asymmetry": 0.06, "Vzz_axis": "at 54° to its shortest bond (to O)", "isotope": "127I", "quadrupole_coupling_size_MHz": 937, "highest_NQR_line_MHz": 281}, "O1": {"Vzz_1e21_V_per_m2": 13.9, "asymmetry": 0.37, "isotope": "17O", "quadrupole_coupling_size_MHz": 8.59, "highest_NQR_line_MHz": 2.51}, "O2": {"Vzz_1e21_V_per_m2": 14.7, "asymmetry": 0.28, "isotope": "17O", "quadrupole_coupling_size_MHz": 9.1, "highest_NQR_line_MHz": 2.69}, "O3": {"Vzz_1e21_V_per_m2": 13.4, "asymmetry": 0.27, "isotope": "17O", "quadrupole_coupling_size_MHz": 8.3, "highest_NQR_line_MHz": 2.45}, "F": {"Vzz_1e21_V_per_m2": 2.56, "asymmetry": 0.1}}}, "ground_state": {"method": "r²SCAN", "program": "dft", "energy_above_hull_meV_per_atom": 0, "magnetic_order": "none"}, "notes_on_the_results": {"notes": ["Among the atoms of I, Vzz lies along 4 different directions.", "By Löwdin's projections, I's p orbital along the axis of Vzz holds 1.14 electrons, and the two across it 0.83 each on average. These counts move charge from anions to cations, so they compare only between sites with like neighbours, and to about 0.03 electron. In our tests such counts followed large changes of a gradient, but not always those of about 10%."]}, "run_times": {"this_property": ["r²SCAN single point with electric field gradients (24 atoms, 120 k-points): 13 s on 16 vCPUs (Intel Xeon).", "r²SCAN single point (24 atoms, 120 k-points): 39 s on 16 vCPUs (Intel Xeon).", "Together these used 14 vCPU-minutes."]}}